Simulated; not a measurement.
{"formula": "Tl2CuMnBr5", "space_group": "Cmc2_1", "property": "magnetic ground state among collinear orders", "method": {"name": "r²SCAN+U+rVV10 (U = 1.7 eV on Mn)", "program": "dft", "known_error": "On oxides and halides with a U in our tests, it told rightly whether a magnet has a net moment or is an antiferromagnet in 158 of 184, missed measured ordered moments by 0.3 μB on average, and gave an order to 10 of 11 that really have none. Its competing phases and elements may have used any of our builds. Put on one zero, their energies agreed within 0.13 meV per atom in nine of ten, but about one magnetic run in fifty ended in another state."}, "notes": ["The moments are spins alone, and a site's is that within a sphere whose radius is about 0.4 of its atom's shortest bond.", "A label such as Br2 counts that element's sites, in the structure's order.", "The values with spin–orbit coupling rest on a further run, with no atom moved and the spins started along c. All the others leave it out.", "r²SCAN binds monovalent Cu in halides too weakly against divalent Cu and the metal, by 0.3 to 0.5 eV for each Cu atom in our tests against measurement. So it makes the real CuCl, CuBr and CuI unstable, and halides with less Cu too stable.", "In our tests on five chlorides and bromides, the gap in r²SCAN with a U was up to 1.5 eV too narrow.", "With spin–orbit coupling a gap in r²SCAN+U+rVV10 is usually too narrow, so it needn't be nearer the real one than the gap without."], "caution": "Some of these results are doubtful; see the notes after them.", "structure": {"cell": {"a": 4.069, "b": 18.501, "c": 13.565}, "sites": [["Tl", "4a", 0, 0.122, 0], ["Tl", "4a", 0, 0.1253, 0.3651], ["Cu", "4a", 0, 0.4461, 0.2743], ["Mn", "4a", 0, 0.1968, 0.6735], ["Br", "4a", 0, 0.0497, 0.675], ["Br", "4a", 0, 0.3021, 0.0415], ["Br", "4a", 0, 0.3067, 0.3128], ["Br", "4a", 0, 0.3403, 0.6807], ["Br", "4a", 0, 0.5022, 0.4311]], "relaxed_in": "r²SCAN+U+rVV10 (U = 1.7 eV on Mn)", "starting_structure": "a calculated one from the Alexandria database"}, "values": {"magnetic_order": "antiferromagnetic", "kind_of_order_is_decided_in_this_method": true, "net_moment_μB_per_formula_unit": 0.0, "site_moments_μB": {"Mn": [4.55, -4.55], "Br2": [0.04, -0.04], "Br3": [0.03, -0.03]}, "with_spin_orbit": {"sizes_of_spin_moments_μB": {"Mn": 4.55}}, "without_it_on_the_same_k_points": {"sizes_of_spin_moments_μB": {"Mn": 4.55}}, "list_of_orders": [{"order": "spins opposed in none of the Mn–Mn pairs at 4.07 Å, all at 7.35 Å and all at 9.47 Å", "energy_meV_per_magnetic_atom": -0.6}, {"order": "the ground state's order (spins opposed in none of the Mn–Mn pairs at 4.07 Å, all at 7.35 Å and none at 9.47 Å)", "energy_meV_per_magnetic_atom": -0.5}, {"order": "spins opposed in none of the Mn–Mn pairs at 4.07 Å, half at 7.35 Å and all at 9.47 Å", "energy_meV_per_magnetic_atom": -0.4}, {"order": "spins opposed in none of the Mn–Mn pairs at 4.07 Å, half at 7.35 Å and none at 9.47 Å", "energy_meV_per_magnetic_atom": -0.3}, {"order": "spins opposed in all of the Mn–Mn pairs at 4.07 Å, half at 7.35 Å and half at 9.47 Å", "energy_meV_per_magnetic_atom": -0.2}, {"order": "parallel spins", "energy_meV_per_magnetic_atom": 0}]}, "ground_state": {"method": "r²SCAN+U+rVV10", "program": "dft", "energy_above_hull_meV_per_atom": 24}, "notes_on_the_results": {"notes": ["By their coarse meshes of k-points, the list's energies can be several meV off.", "The lowest orders that were compared lie within 1 meV per magnetic atom of each other, so in this method the crystal would order only below about 10 K, if at all, unless other pairs of spins couple more strongly.", "The crystal's relaxation moved far from the starting structure.", "Spins are parallel out to 4.07 Å, and opposed in all of the Mn–Mn pairs at 7.35 Å and in none at 8.14 Å. The spins form alternating (001) layers, 6.8 Å apart.", "This is the lowest state found from seven collinear starts. The list's distances and energies, per Mn, are from rougher runs with fewer k-points, on the structure relaxed from parallel spins. With the full k-points, and relaxed only where that promised a gain, this state lies 0.5 meV per Mn below parallel spins. Relaxing this order promised next to no gain, so its structure is the one to which the parallel start relaxed. The list leaves out further states, from −0.2 up."]}}